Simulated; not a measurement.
{"material": "amorphous SiO₂/largely crystalline HfO₂ with an oxide layer of 75% Ta and 25% Ca", "family": "dipole layers between amorphous silica and largely crystalline hafnia", "design": {"dopant": "Ca", "codopant": "Ta", "share": 75}, "added_cations_1e14_per_cm2": {"Ca": 1.81, "Ta": 5.44}, "method": "Learned potentials made this structure. NEP89 quenched the two films, and PET-MAD relaxed them, and then, with every mass set to 25 u, melted the middle of the stack at 5000 K, held it at 3200 K for 4.5 ps, cooled it to 1400 K in 9 ps and then to 100 K, and relaxed it. r²SCAN at 500 eV (PAW, Γ point, dipole correction) then relaxed it for up to 12 steps, towards 0.12 eV/Å. Atoms tagged 0 stayed where the potentials put them, and those tagged 2 moved as one body. The undoped stacks' and crystalline oxides' values were calculated beforehand in the DFT code, with the same PAW files. A threshold shift is the vacuum step of a blank, which is the same stack with a layer of HfO₂, less this stack's.", "check_against_measurements": "This method missed its check: for six elements, differences between mean shifts were 0.32 V off, where 0.25 was allowed and predicting no change gives 0.44. That supports a large change's direction, and not its size. The other quantities are unchecked. No measured shift was compared for Ca.", "limits": "There is no silicon channel, gate metal or fixed charge, and the layer was put at the interface by hand. The potentials have no explicit long-range electrostatics. PET-MAD's energies favour large dipoles more than r²SCAN's do, so it probably exaggerates differences between layers. The slab's free faces can set its gap. The melt's height is fixed by an assumed volume for each oxide, which the added thickness mostly repeats.", "note": "This is one small glass. Its step scatters from glass to glass by 0.6 to 1.2 V, depending on the layer, so only the mean of many is a prediction. A state's shares are as the DFT code divides it among the atoms, and another division would give other shares.", "zero_of_the_shifts": "The blank only adds HfO₂ to HfO₂, which should shift nothing, yet its vacuum step lies 0.26 ± 0.05 V from that of the stack with no layer, for an unknown cause. So the zero of these shifts is unsure by about that much, and those from the blank were mostly more negative than the measured ones.", "threshold_shift_of_all_cells_V": {"mean": -0.268, "standard_error": 0.07, "cells": 128, "mean_from_the_stack_with_no_layer": -0.003}, "r2SCAN": {"vacuum_step_hafnia_less_silica_eV": -0.36, "slab_gap_eV": 3.146, "highest_filled_state_shares": {"Si": 0.0, "O": 0.96, "Hf": 0.04, "Ta": 0.0, "Ca": 0.0}, "lowest_empty_state_shares": {"Si": 0.01, "O": 0.34, "Hf": 0.1, "Ta": 0.54, "Ca": 0.0}, "threshold_shift_V": -1.573, "largest_force_left_eV_per_angstrom": 0.077, "dopants": {"Ca": {"effective_coordination_number": 5.5, "oxygen_bond_angstrom": 2.363, "share_of_its_oxygens_on_Si": 0.31, "share_of_its_oxygens_on_Hf": 0.62}, "Ta": {"effective_coordination_number": 4.83, "oxygen_bond_angstrom": 1.931, "share_of_its_oxygens_on_Si": 0.25, "share_of_its_oxygens_on_Hf": 0.75}}, "Si_O_Si_bridges": 42, "oxygens_on_one_Si": 12, "O_O_bonds": 0}, "structure_from_the_learned_potentials": {"cell_angstrom": [10.5, 10.5, 30.0], "elements": "Si O O O O Si Si O O O Si O Si O O Si Si O Si Si O O O O O O O Si O O Si O O O O O O O Si O Si Si O O Si O Si O O O O Si O O O O Si O O O Si O O Si O O Si O O Si Si Si O Hf Hf O O O O O O O O Hf O Hf O O O O O Hf O Hf O Hf O O O O O Hf Hf O O Hf Hf O O O O O Hf Hf O O O O Hf Hf O O O O Hf Hf O O O O Hf Hf O O Hf Hf O Hf Hf O O O Hf O O O O Ta O O O Ta O O O Ta Ta Ta O O O Ta O Ca O Ca O O O", "tags": "0000010110110111001010101011001011000011011001010110110111100001101001002212221211111122212121211221211122121112221111221221121112222221122122111111111111111111111111111", "positions_angstrom": [[2.89, 8.423, 6.051], [7.888, 6.806, 6.399], [8.286, 2.009, 7.377], [9.665, 8.575, 5.903], [4.387, 8.602, 5.475], [10.282, 0.616, 13.14], [6.776, 9.222, 8.932], [4.13, 3.619, 10.004], [9.867, 3.977, 15.467], [8.072, 8.752, 8.068], [2.667, 9.929, 13.817], [7.584, 5.784, 10.804], [1.938, 3.24, 7.118], [6.944, 10.418, 9.997], [1.844, 3.012, 15.384], [8.934, 5.12, 10.15], [1.843, 8.073, 8.592], [3.144, 2.26, 6.638], [5.26, 6.873, 13.495], [1.388, 6.0, 6.592], [5.879, 2.006, 10.795], [4.971, 0.527, 5.885], [2.916, 9.104, 12.444], [1.742, 9.541, 5.693], [10.176, 5.726, 11.073], [8.966, 5.626, 8.587], [8.954, 3.554, 10.344], [0.436, 3.26, 14.534], [0.643, 9.047, 8.051], [0.4, 2.81, 6.813], [0.675, 1.237, 10.298], [2.182, 4.626, 6.355], [4.329, 10.21, 10.616], [10.079, 1.945, 14.02], [7.006, 9.18, 5.64], [5.868, 2.868, 6.33], [1.496, 6.551, 8.124], [10.315, 5.756, 6.295], [2.869, 9.499, 10.882], [6.377, 7.932, 9.814], [8.16, 8.385, 6.474], [5.751, 0.372, 11.016], [9.047, 10.136, 13.362], [10.125, 0.452, 6.423], [8.85, 5.644, 6.964], [1.684, 2.405, 10.833], [0.329, 9.528, 6.513], [2.429, 8.147, 10.094], [4.987, 1.571, 8.389], [10.11, 1.035, 11.542], [1.134, 6.495, 13.119], [9.874, 1.693, 7.395], [1.684, 10.474, 10.373], [6.221, 0.231, 12.556], [2.157, 7.042, 5.615], [5.377, 6.832, 11.879], [6.789, 7.131, 11.143], [2.151, 4.926, 11.114], [7.67, 8.069, 12.164], [5.635, 9.435, 7.805], [4.702, 1.822, 6.796], [6.578, 3.609, 8.691], [3.113, 8.473, 7.668], [0.862, 5.267, 12.062], [1.227, 0.102, 13.545], [1.97, 3.516, 8.702], [2.512, 3.65, 10.194], [10.328, 1.296, 8.879], [8.047, 4.34, 6.5], [5.383, 2.775, 9.435], [7.188, 3.207, 7.221], [5.518, 9.542, 6.192], [3.367, 2.054, 22.697], [10.366, 0.583, 24.09], [10.308, 8.501, 20.125], [6.862, 2.053, 22.702], [5.112, 4.541, 24.467], [5.118, 6.982, 24.518], [5.228, 8.16, 20.837], [5.118, 9.79, 24.463], [0.032, 0.022, 19.586], [4.047, 2.005, 17.317], [0.061, 6.435, 20.025], [3.451, 8.342, 19.805], [7.647, 7.21, 18.308], [10.324, 4.557, 20.435], [10.364, 4.581, 22.51], [10.361, 7.304, 22.705], [10.372, 9.832, 22.506], [9.391, 1.703, 17.699], [1.619, 9.787, 24.461], [9.041, 3.732, 17.295], [3.364, 4.582, 22.511], [3.425, 4.54, 20.306], [10.364, 2.056, 22.704], [6.793, 3.512, 20.259], [8.699, 3.383, 20.896], [3.365, 7.302, 22.707], [8.612, 4.541, 24.465], [5.245, 7.414, 18.329], [6.869, 7.3, 22.699], [5.649, 1.27, 14.28], [9.059, 7.028, 16.818], [5.479, 5.066, 19.626], [1.619, 1.729, 24.513], [3.367, 0.583, 24.088], [4.505, 1.412, 19.181], [8.611, 6.985, 24.525], [7.692, 4.481, 18.729], [2.471, 5.506, 15.902], [6.442, 1.962, 19.164], [3.371, 9.827, 22.506], [6.865, 5.834, 24.094], [8.613, 3.171, 22.992], [4.793, 2.98, 20.798], [10.002, 5.508, 17.555], [10.137, 8.297, 18.091], [7.458, 2.512, 16.313], [6.864, 0.585, 24.093], [8.614, 8.421, 22.99], [8.377, 8.526, 20.66], [1.612, 4.537, 24.466], [8.619, 9.794, 24.458], [0.137, 3.356, 18.791], [6.489, 4.101, 15.185], [1.614, 8.418, 22.99], [1.625, 3.81, 20.863], [1.723, 8.588, 20.826], [2.36, 8.873, 15.054], [5.112, 1.734, 24.52], [5.114, 3.173, 22.992], [5.118, 8.419, 22.991], [1.608, 6.979, 24.519], [6.865, 9.83, 22.509], [10.36, 5.833, 24.095], [6.636, 8.687, 19.476], [2.334, 8.455, 18.044], [1.616, 3.171, 22.99], [3.362, 5.832, 24.097], [3.043, 6.382, 19.842], [8.613, 1.734, 24.519], [6.866, 4.578, 22.511], [0.973, 9.263, 16.827], [4.769, 9.987, 19.203], [1.404, 0.692, 17.185], [0.509, 7.41, 15.857], [3.824, 0.465, 14.135], [8.149, 0.587, 16.794], [9.551, 10.04, 16.189], [6.964, 0.028, 15.176], [6.115, 5.649, 14.061], [0.811, 1.456, 18.774], [6.836, 2.762, 13.655], [5.121, 4.788, 16.746], [7.613, 5.386, 16.432], [3.402, 3.56, 16.478], [6.21, 5.81, 18.029], [2.028, 6.863, 14.722], [4.717, 3.018, 15.04], [5.777, 8.31, 14.055], [0.651, 4.037, 13.107], [7.586, 8.949, 13.859], [3.719, 6.771, 13.92], [1.599, 6.18, 18.026], [7.373, 10.046, 18.089], [8.072, 2.339, 11.822], [2.931, 4.16, 18.254], [2.486, 1.531, 19.601], [8.343, 7.782, 15.012]]}, "structure_after_r2SCAN": {"cell_angstrom": [10.5, 10.5, 30.0], "elements": "Si O O O O Si Si O O O Si O Si O O Si Si O Si Si O O O O O O O Si O O Si O O O O O O O Si O Si Si O O Si O Si O O O O Si O O O O Si O O O Si O O Si O O Si O O Si Si Si O Hf Hf O O O O O O O O Hf O Hf O O O O O Hf O Hf O Hf O O O O O Hf Hf O O Hf Hf O O O O O Hf Hf O O O O Hf Hf O O O O Hf Hf O O O O Hf Hf O O Hf Hf O Hf Hf O O O Hf O O O O Ta O O O Ta O O O Ta Ta Ta O O O Ta O Ca O Ca O O O", "tags": "0000010110110111001010101011001011000011011001010110110111100001101001002212221211111122212121211221211122121112221111221221121112222221122122111111111111111111111111111", "positions_angstrom": [[2.89, 8.423, 6.051], [7.888, 6.806, 6.399], [8.286, 2.009, 7.377], [9.665, 8.575, 5.903], [4.387, 8.602, 5.475], [10.188, 0.518, 13.069], [6.776, 9.222, 8.932], [4.095, 3.587, 10.041], [9.304, 3.839, 15.244], [8.072, 8.752, 8.068], [2.557, 9.985, 13.846], [7.432, 5.699, 10.736], [1.938, 3.24, 7.118], [6.945, 10.374, 10.028], [1.392, 3.036, 15.299], [8.832, 5.092, 10.123], [1.843, 8.073, 8.592], [3.144, 2.26, 6.638], [4.988, 6.943, 13.3], [1.388, 6.0, 6.592], [5.887, 1.991, 10.78], [4.971, 0.527, 5.885], [2.747, 9.168, 12.45], [1.742, 9.541, 5.693], [10.053, 5.761, 11.003], [8.966, 5.626, 8.587], [8.901, 3.53, 10.335], [0.021, 3.227, 14.405], [0.643, 9.047, 8.051], [0.4, 2.81, 6.813], [0.661, 1.205, 10.283], [2.182, 4.626, 6.355], [4.354, 10.178, 10.701], [9.746, 1.877, 13.824], [7.006, 9.18, 5.64], [5.868, 2.868, 6.33], [1.496, 6.551, 8.124], [10.315, 5.756, 6.295], [2.858, 9.512, 10.883], [6.314, 7.877, 9.685], [8.16, 8.385, 6.474], [5.778, 0.369, 11.059], [9.079, 9.906, 13.337], [10.125, 0.452, 6.423], [8.85, 5.644, 6.964], [1.611, 2.404, 10.849], [0.329, 9.528, 6.513], [2.426, 8.152, 10.096], [4.987, 1.571, 8.389], [10.069, 0.888, 11.466], [0.925, 6.475, 13.06], [9.874, 1.693, 7.395], [1.749, 10.512, 10.268], [6.299, 0.268, 12.582], [2.157, 7.042, 5.615], [5.174, 6.81, 11.692], [6.633, 7.062, 11.022], [2.038, 4.892, 11.142], [7.51, 8.011, 12.022], [5.635, 9.435, 7.805], [4.702, 1.822, 6.796], [6.578, 3.609, 8.691], [3.113, 8.473, 7.668], [0.691, 5.249, 12.009], [1.18, 0.293, 13.572], [1.97, 3.516, 8.702], [2.465, 3.635, 10.214], [10.328, 1.296, 8.879], [8.047, 4.34, 6.5], [5.372, 2.775, 9.445], [7.188, 3.207, 7.221], [5.518, 9.542, 6.192], [2.866, 1.849, 22.55], [9.866, 0.379, 23.943], [9.83, 8.349, 20.01], [6.362, 1.848, 22.554], [4.611, 4.336, 24.32], [4.617, 6.777, 24.37], [4.77, 7.997, 20.727], [4.618, 9.586, 24.316], [-0.357, -0.129, 19.261], [3.642, 1.93, 17.113], [-0.457, 6.278, 19.899], [2.993, 8.25, 19.767], [7.243, 7.168, 18.113], [9.83, 4.407, 20.311], [9.863, 4.377, 22.363], [9.86, 7.1, 22.557], [9.871, 9.628, 22.358], [8.938, 1.7, 17.416], [1.118, 9.583, 24.314], [8.637, 3.746, 17.149], [2.863, 4.377, 22.364], [2.945, 4.418, 20.176], [9.864, 1.851, 22.556], [6.334, 3.42, 20.123], [8.226, 3.185, 20.749], [2.864, 7.098, 22.56], [8.112, 4.336, 24.318], [4.83, 7.323, 18.243], [6.368, 7.096, 22.551], [5.57, 1.341, 14.367], [8.7, 7.012, 16.673], [5.049, 4.97, 19.504], [1.118, 1.524, 24.366], [2.867, 0.378, 23.941], [4.076, 1.334, 19.001], [8.11, 6.781, 24.378], [7.325, 4.448, 18.65], [2.19, 5.521, 15.785], [5.986, 1.938, 18.933], [2.87, 9.623, 22.359], [6.364, 5.63, 23.947], [8.112, 2.966, 22.845], [4.318, 2.838, 20.624], [9.67, 5.435, 17.275], [9.854, 8.073, 18.01], [6.725, 2.169, 16.041], [6.363, 0.381, 23.945], [8.114, 8.216, 22.842], [7.898, 8.357, 20.543], [1.112, 4.333, 24.318], [8.118, 9.589, 24.31], [-0.329, 3.298, 18.61], [6.07, 4.181, 15.009], [1.113, 8.214, 22.842], [1.141, 3.662, 20.698], [1.211, 8.419, 20.699], [2.128, 8.913, 15.031], [4.612, 1.529, 24.373], [4.613, 2.968, 22.845], [4.617, 8.214, 22.844], [1.108, 6.775, 24.372], [6.365, 9.626, 22.362], [9.859, 5.629, 23.948], [6.172, 8.584, 19.394], [2.002, 8.421, 17.966], [1.115, 2.966, 22.843], [2.861, 5.628, 23.95], [2.597, 6.274, 19.747], [8.112, 1.529, 24.372], [6.365, 4.374, 22.363], [0.619, 9.211, 16.787], [4.339, 9.918, 19.178], [0.969, 0.695, 16.946], [0.214, 7.434, 15.72], [3.789, 0.42, 14.179], [7.705, 0.432, 16.735], [9.118, 9.799, 16.276], [6.788, -0.18, 15.065], [5.816, 5.721, 13.918], [0.369, 1.397, 18.549], [6.535, 2.876, 13.518], [4.732, 4.761, 16.644], [7.234, 5.276, 16.336], [3.022, 3.515, 16.324], [5.816, 5.743, 17.934], [1.795, 6.917, 14.648], [4.327, 3.08, 14.86], [5.56, 8.364, 13.801], [0.309, 4.02, 13.005], [7.421, 8.906, 13.708], [3.468, 6.838, 13.786], [1.2, 6.132, 17.914], [6.91, 9.985, 18.083], [8.046, 2.404, 11.919], [2.518, 4.077, 18.109], [2.036, 1.453, 19.371], [8.038, 7.626, 14.834]]}, "run_times": ["melt and quench of 2 cells with the learned potential PET-MAD, 64 runs (169 atoms): 2,121 to 4,996 s each on 4 vCPUs (AMD EPYC, Intel Xeon).", "r²SCAN relaxation, 128 runs (169 atoms): 104 to 1,045 s each on 16 vCPUs (AMD EPYC, Intel Xeon).", "HSE06 single point, 4 runs (169 atoms): 406 to 755 s each on 16 vCPUs (AMD EPYC)."]}